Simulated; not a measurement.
{"formula": "Hf4Ni3Al16", "space_group": "P4/mmm", "property": "electric field gradients and quadrupole couplings", "method": {"name": "r²SCAN", "program": "our DFT code", "known_error": "In our tests on 74 crystals, 83 quadrupole couplings of various elements lay typically 10% from the measured ones, and within 25% four times in five, though small ones can be far off."}, "notes": ["The gradients are for atoms at rest. Vzz is the tensor's principal value of largest size. A coupling is the size of eQVzz/h, for the isotope's tabulated quadrupole moment Q (Stone, IAEA, INDC(NDS)-0833, 2021). A site's number counts its element's sites in the structure's order.", "Spin–orbit coupling is left out, which can move the gradients at and beside Hf. In our tests it moved some heavy elements' by next to nothing, and Bi's in Bi₂Se₃ by over half."], "caution": "Some of these results are doubtful; see the notes after them.", "values": {"sites": {"Hf": {"Vzz_1e21_V_per_m2": 7.93, "asymmetry": 0.33, "isotope": "177Hf", "quadrupole_coupling_size_MHz": 646, "highest_NQR_line_MHz": 137}, "Ni1": {"Vzz_1e21_V_per_m2": null}, "Ni2": {"Vzz_1e21_V_per_m2": 1.33, "asymmetry": 0.12, "isotope": "61Ni", "quadrupole_coupling_size_MHz": 5.23, "highest_NQR_line_MHz": 2.62}, "Al1": {"Vzz_1e21_V_per_m2": 0.0}, "Al2": {"Vzz_1e21_V_per_m2": 1.49, "asymmetry": 0.0, "Vzz_axis": "along c", "isotope": "27Al", "quadrupole_coupling_size_MHz": 5.29, "highest_NQR_line_MHz": 1.59}, "Al3": {"Vzz_1e21_V_per_m2": -0.42, "asymmetry": 0.62, "Vzz_axis": "at right angles to c", "isotope": "27Al", "quadrupole_coupling_size_MHz": 1.48, "highest_NQR_line_MHz": 0.418}, "Al4": {"Vzz_1e21_V_per_m2": 3.23, "asymmetry": 0.23, "Vzz_axis": "at right angles to c", "isotope": "27Al", "quadrupole_coupling_size_MHz": 11.5, "highest_NQR_line_MHz": 3.4}}}, "structure": {"cell": {"a": 5.848, "c": 10.763}, "sites": [["Hf", "4i", 0, 0.5, 0.1884], ["Ni", "1a", 0, 0, 0], ["Ni", "2e", 0, 0.5, 0.5], ["Al", "2g", 0, 0, 0.2158], ["Al", "2h", 0.5, 0.5, 0.1957], ["Al", "4j", 0.2775, 0.2775, 0], ["Al", "8r", 0.2555, 0.2555, 0.378]], "relaxed_in": "r²SCAN", "starting_structure": "a calculated one from the Alexandria database"}, "ground_state": {"method": "r²SCAN", "program": "our DFT code", "energy_above_hull_meV_per_atom": 101, "magnetic_order": "none"}, "notes_on_the_results": {"notes": ["In 10²¹ V/m², Vzz comes out as −0.11 (asymmetry 0.00) at Ni1. That isn't given as a value, since it changes much with the k-points.", "By Löwdin's projections, Al2's p orbital along the axis of Vzz holds 0.68 electrons, and the two across it 0.78 each on average; Al3's p orbital along the axis of Vzz holds 0.77 electrons, and the two across it 0.75 each on average; Al4's p orbital along the axis of Vzz holds 0.61 electrons, and the two across it 0.81 each on average. These counts move charge from anions to cations, so they compare only between sites with like neighbours, and to about 0.03 electron. In our tests an imbalance of under 0.2 electron followed the gradient poorly.", "At Al1, Vzz is under 0.005 in size, and is counted as zero.", "The gradient at Ni2 is less sure than the known error says. In our repeats of gradients over 0.3 × 10²¹ V/m² that passed our other checks, our DFT code's and VASP's sizes differed by over a quarter at 17 of 48 sites of Ni and 12 of 44 of Ir, against 4% of all others.", "At Hf and Ni2, a coarser mesh of k-points may change the gradient by up to a quarter, or by 0.04 × 10²¹ V/m² where it is small."]}, "run_times": {"this_property": ["Our DFT code, r²SCAN single point with electric field gradients, 2 runs (23 atoms): 26 s (294 k-points) and 42 s (512 k-points) on 16 vCPUs (Intel Xeon).", "Our DFT code, r²SCAN single point (23 atoms, 294 k-points): 29 s on 16 vCPUs (Intel Xeon).", "Together these used 26 vCPU-minutes."]}}